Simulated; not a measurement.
{"formula": "RbEu(SO4)2", "space_group": "C2/c", "property": "electric field gradients and quadrupole couplings", "method": {"name": "r²SCAN", "program": "dft", "known_error": "In our tests on 74 crystals, none a known magnet or with a U, 83 quadrupole couplings lay typically 10% from the measured ones, but small ones can be far off, and in four salts with nearly degenerate d orbitals Fe's Mössbauer splittings were mostly 1.6 to 3 times too large."}, "notes": ["The gradients are for atoms at rest. Vzz is the tensor's principal value of largest size. A coupling is the size of eQVzz/h, for the isotope's tabulated quadrupole moment Q (Stone, IAEA, INDC(NDS)-0833, 2021). A site's number counts its element's sites in the structure's order.", "Spin–orbit coupling is left out, which can move the gradients at and beside Eu. In our tests it moved some heavy elements' by next to nothing, and Bi's in Bi₂Se₃ by over half.", "The gradients are those of the magnetic state, whose order, uneven filling of the orbitals or slight distortion can give a site a gradient or an asymmetry that the structure's symmetry forbids. Where it makes a site's atoms differ, the largest is given. An NQR line leaves out the hyperfine field of that order, which would split it.", "The remaining notes are on the crystal's structure and ground state.", "r²SCAN puts Eu's filled 4f levels too high, which narrows the gap of a compound of divalent Eu or closes it, and its volume can be 5% too small. It also binds trivalent Eu too weakly, by about 0.6 eV for each Eu atom beyond its usual error, in our test against measurement.", "Beside the open 4f shell of trivalent Ce, Eu or Yb, the gap in r²SCAN usually opens at the 4f levels, and was 4 to 8 times too narrow in our tests on five oxides.", "r²SCAN can choose the wrong magnetic order, or give one to a crystal that really has none."], "caution": "Some of these results are doubtful; see the notes after them.", "structure": {"cell": {"a": 13.48, "b": 5.395, "c": 9.569, "beta": 102.47}, "sites": [["Rb", "4c", 0.25, 0.25, 0], ["Eu", "4e", 0, 0.1733, 0.25], ["S", "8f", 0.0867, 0.2655, 0.612], ["O", "8f", 0.0221, 0.1959, 0.9092], ["O", "8f", 0.1061, 0.4928, 0.1848], ["O", "8f", 0.1169, 0.2792, 0.4724], ["O", "8f", 0.1443, 0.0654, 0.7017]], "relaxed_in": "r²SCAN", "starting_structure": "a calculated one from the Materials Project"}, "values": {"sites": {"Rb": {"Vzz_1e21_V_per_m2": 1.73, "asymmetry": 0.99, "isotope": "87Rb", "quadrupole_coupling_size_MHz": 5.58, "highest_NQR_line_MHz": 3.21}, "Eu": {"Vzz_1e21_V_per_m2": null}, "S": {"Vzz_1e21_V_per_m2": 0.62, "asymmetry": 0.22, "isotope": "33S", "quadrupole_coupling_size_MHz": 1.04, "highest_NQR_line_MHz": 0.523}, "O1": {"Vzz_1e21_V_per_m2": 12.7, "asymmetry": 0.24, "isotope": "17O", "quadrupole_coupling_size_MHz": 7.83, "highest_NQR_line_MHz": 2.32}, "O2": {"Vzz_1e21_V_per_m2": 13.4, "asymmetry": 0.16, "isotope": "17O", "quadrupole_coupling_size_MHz": 8.3, "highest_NQR_line_MHz": 2.48}, "O3": {"Vzz_1e21_V_per_m2": 13.1, "asymmetry": 0.22, "isotope": "17O", "quadrupole_coupling_size_MHz": 8.13, "highest_NQR_line_MHz": 2.42}, "O4": {"Vzz_1e21_V_per_m2": 12.7, "asymmetry": 0.24, "isotope": "17O", "quadrupole_coupling_size_MHz": 7.85, "highest_NQR_line_MHz": 2.33}}}, "ground_state": {"method": "r²SCAN", "program": "dft", "energy_above_hull_meV_per_atom": 0, "magnetic_order": "ferromagnetic", "kind_of_order_is_decided_in_this_method": false}, "notes_on_the_results": {"notes": ["In 10²¹ V/m², Vzz comes out as +8.62 (asymmetry 0.15) at Eu. That isn't given as a value, since the f shell isn't half full, and this calculation can't be relied on for which of its orbitals are filled.", "Where the asymmetry is near 1, Vzz's sign and axis say little.", "The remaining notes are on the crystal's structure and ground state.", "Learned potentials relaxed some other structures of this formula and put them higher, and DFT didn't calculate them, so one may still be lower.", "Its Eu has a moment of about 6 μB, which marks it as trivalent, or nearly so. The real trivalent ion has no moment in its ground state, since its orbital moment, which is left out here, cancels its spin. r²SCAN also puts its one empty majority-spin 4f level at or just above the Fermi level, which closes any real gap or makes it far too narrow.", "The magnetic order is undecided, since the lowest states are too close to rank with confidence."]}, "run_times": {"this_property": ["r²SCAN single point with electric field gradients (24 atoms, 120 k-points, spin-polarised): 46 s on 16 vCPUs (AMD EPYC)."]}}